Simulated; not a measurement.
{"material": "Al0.75Sc0.25N with Si on 6.25% of the cation sites and compensating vacancies on 2.08% of the cation sites, as a (0001) film at 0% biaxial strain", "wanted": "its permittivity, stiffness and piezoelectric constants", "series": ["Al0.75Sc0.25N with 3 X on cation sites and 1 cation vacancy, in a cell of 48 formula units, as a film at 0% strain: the element X changes", "Al0.75Sc0.25N with 3 Si on cation sites and 1 cation vacancy, in a cell of 48 formula units, as a film: the strain changes"], "method": "Plane-wave PAW DFT in our DFT code, at 0 K, in a neutral periodic cell of 48 formula units, Al32Sc12Si3N48, with a smooth cutoff centred at 570 eV (510 in HSE06). Structures were searched with the learned potential PET-MAD, and relaxed on the forces of r²SCAN+rVV10. The cations are in one fixed quasi-random arrangement. Vacancies and guest anions are on the lowest sites that a search of the stress-free phase found. The film is a bulk cell with no surfaces, whose plane is held at this strain from the same composition's stress-free wurtzite phase (positive is tensile). Its height is free. Values in r²SCAN, PBEsol and LDA are each relaxed again in that functional, on its own lattice. Gaps are between the last filled and the first empty level on four k-points that include Γ, after a search for lower electronic states, and HSE06's are on the r²SCAN+rVV10 structures. Optical permittivities and Born charges are by perturbation theory, on k-points that our DFT code refines. The ions' harmonic response, the stiffness and the Berry phases are by finite differences on the k-point (¼, ¼, ¼).", "definitions": "Permittivities are relative and at fixed strain, stiffnesses are at fixed field, and piezoelectric constants are the proper ones. All are those of one domain, with no part from moving walls, hopping defects or a change of phase. Axis 3 is c, from a cation to the anion that it bonds along c, and the tensors are averaged about it. d33f = e33/C33 and e31f = e31 − e33·C13/C33 are a clamped film's, kt² = e33²/(e33² + ε₀·ε33·C33), and the sound speed is the longitudinal one at open circuit. Stiffnesses are the slopes of the stress in the strained state, and C13 is that of σ3. The effective polar frequency is that at which one vibration with all the Born charges' strength would give the ions' part of the permittivity. The shifts are means along axis 3, for a field or a strain along it, and linearity is tested only there. Coordinations are Hoppe's effective ones.", "known_errors": ["Mean errors of r²SCAN+rVV10 against measurements at room temperature, with marks that were set beforehand: undoped wurtzites' stiffness, 5% on 15 values (mark 10%); undoped wurtzites' piezoelectric constants, 17% on 6 values (mark 20%); undoped wurtzites' static permittivity, 8% on 5 values (mark 15%); AlScN's stiffness, 5% on 14 values (mark 10%) and 8% on 6 changes with doping (mark 50%); AlScN's piezoelectric constants e, 10% on 11 values (mark 20%) and 22% on 2 changes with doping (mark 50%); AlScN's piezoelectric constants d, 13% on 7 values (mark 30%); d33 in wurtzite alloys other than AlScN, 57% on 4 values (mark 30%), which misses; their gain in d33, 37% on 6 changes with doping (mark 50%); AlN alloys' coupling, 36% on 7 values (mark 30%) and 65% on 2 changes with doping (mark 50%), which misses; AlN alloys' sound speed, 6% on 5 values (mark 7%) and 20% on 3 changes with doping (mark 50%); AlN alloys' static permittivity, 19% on 8 values (mark 20%); wurtzites' optical permittivity, 12% on 11 values (mark 10%) and 37% on 5 changes with doping (mark 50%), which misses.", "For AlN and its alloys alone, the sizes were off by these amounts: static permittivity −35 to +15% (9 values); constants e −13 to +24% (14 values); constants d −22 to +28% (9 values); coupling −4 to +94% (7 values); stiffness −16 to +14% (19 values); optical permittivity −6 to −3% (3 values).", "Most alloys' measured values are films' or resonators', and laboratories differ by up to about half, so that error may not all be the method's. Strained films, GaN's piezoelectric constants and hosts other than AlN, GaN and ZnO weren't checked against measurements.", "Against denser k-meshes, in three alloys, the semilocal permittivities, stiffnesses and e33 moved by 0.2% at most, and the shears' e by under 2%.", "In 8 polar cells VASP, along our DFT code's patterns of shifts, differed on average by 12.6% in the ions' part of ε33, 1.2% in e33 and 0.3% in C33.", "In 12 nitride alloys, the standard deviation between two or three quasi-random arrangements was 0 to 8% in e33, 1 to 12% in d33f and 0 to 5% in ε33."], "phases": {"wurtzite": {"static_permittivity_33": {"r²SCAN+rVV10": 12.28, "r²SCAN": 12.25, "PBEsol": 13.14, "LDA": 12.93}, "static_permittivity_11": {"r²SCAN+rVV10": 9.26, "r²SCAN": 9.29, "PBEsol": 9.82, "LDA": 9.62}, "optical_permittivity_33": {"r²SCAN+rVV10": 5.02, "r²SCAN": 5.0, "PBEsol": 5.49, "LDA": 5.43}, "optical_permittivity_11": {"r²SCAN+rVV10": 4.8, "r²SCAN": 4.78, "PBEsol": 5.21, "LDA": 5.16}, "e33_C_per_m2": {"r²SCAN+rVV10": 2.23, "r²SCAN": 2.14, "PBEsol": 2.36, "LDA": 2.48}, "e31_C_per_m2": {"r²SCAN+rVV10": -0.59, "r²SCAN": -0.56, "PBEsol": -0.61, "LDA": -0.64}, "e15_C_per_m2": {"r²SCAN+rVV10": -0.28, "r²SCAN": -0.26, "PBEsol": -0.29, "LDA": -0.3}, "d33f_pm_per_V": {"r²SCAN+rVV10": 9.25, "r²SCAN": 8.8, "PBEsol": 10.9, "LDA": 11.14}, "e31f_C_per_m2": {"r²SCAN+rVV10": -1.69, "r²SCAN": -1.59, "PBEsol": -1.88, "LDA": -2.02}, "thickness_coupling_kt2_percent": {"r²SCAN+rVV10": 16.0, "r²SCAN": 14.8, "PBEsol": 18.1, "LDA": 19.4}, "C33_GPa": {"r²SCAN+rVV10": 241, "r²SCAN": 244, "PBEsol": 216, "LDA": 222}, "C11_GPa": {"r²SCAN+rVV10": 324, "r²SCAN": 323, "PBEsol": 304, "LDA": 318}, "C12_GPa": {"r²SCAN+rVV10": 145, "r²SCAN": 141, "PBEsol": 141, "LDA": 150}, "C13_GPa": {"r²SCAN+rVV10": 119, "r²SCAN": 116, "PBEsol": 117, "LDA": 124}, "C44_GPa": {"r²SCAN+rVV10": 101, "r²SCAN": 101, "PBEsol": 93, "LDA": 97}, "sound_speed_along_c_km_per_s": {"r²SCAN+rVV10": 9.26, "r²SCAN": 9.26, "PBEsol": 8.89, "LDA": 8.98}, "gap_eV": {"r²SCAN+rVV10": 3.13, "r²SCAN": 3.15, "PBEsol": 2.72, "LDA": 2.7, "HSE06": 4.0}, "lattice_constants_A": {"r²SCAN+rVV10": [3.212, 4.992], "r²SCAN": [3.216, 5.005], "PBEsol": [3.218, 4.986], "LDA": [3.194, 4.938]}, "what_explains_them_in_r²SCAN+rVV10": {"c_over_a": 1.554, "mean_u": 0.3927, "least_and_most_buckling_of_a_column_A": [0.04, 0.7], "volume_per_cation_site_A3": 22.31, "density_g_per_cm3": 3.349, "by_element": {"Al": {"coordination": 3.9, "bond_A": 1.897, "bader_charge_e": 2.5, "born_charge_11_33_e": [2.62, 2.73], "shift_against_N_pm_per_MV_per_cm": 0.26, "shift_against_N_pm_per_percent_of_strain": 1.03}, "Sc": {"coordination": 4.0, "bond_A": 2.076, "bader_charge_e": 1.89, "born_charge_11_33_e": [3.0, 3.29], "shift_against_N_pm_per_MV_per_cm": 0.45, "shift_against_N_pm_per_percent_of_strain": 2.24}, "Si": {"coordination": 3.8, "bond_A": 1.772, "bader_charge_e": 3.13, "born_charge_11_33_e": [3.2, 3.39], "shift_against_N_pm_per_MV_per_cm": 0.22, "shift_against_N_pm_per_percent_of_strain": 0.39}, "N": {"coordination": 3.6, "bond_A": 1.912, "bader_charge_e": -2.33, "born_charge_11_33_e": [-2.7, -2.85]}}, "mean_stress_in_the_plane_GPa": 0.0, "vacancies'_and_guest_anions'_sites": [{"what": "cation vacancy", "bonded_sites": ["N", "N", "N", "N"], "nearest_dopant_A": 3.1}], "effective_polar_frequency_11_33_per_cm": [617, 511], "ions'_part_of_the_permittivity_33": {"linear": 7.26, "between fields of ±1 MV/cm": 7.25}, "with_the_ions_clamped": {"e33_C_per_m2": -0.5, "C33_GPa": 399}, "ions'_part_of_e33_C_per_m2": {"linear": 2.73, "between strains of ±0.5%": 2.73}}}}, "changes": {"from": "Al0.75Sc0.25N with Si on 6.25% of the cation sites and compensating vacancies on 2.08% of the cation sites, stress-free", "the wurtzite phase's static permittivity along c": {"r²SCAN+rVV10": 0.0, "r²SCAN": 0.01, "PBEsol": 0.0, "LDA": 0.0, "methods_agree_on_the_sign": "too close to tell"}, "the wurtzite phase's e33, in C/m²": {"r²SCAN+rVV10": 0.0, "r²SCAN": 0.0, "PBEsol": 0.0, "LDA": 0.01, "methods_agree_on_the_sign": "too close to tell"}, "the wurtzite phase's d33 with its plane clamped, in pm/V": {"r²SCAN+rVV10": 0.0, "r²SCAN": 0.01, "PBEsol": 0.0, "LDA": 0.02, "methods_agree_on_the_sign": "too close to tell"}, "the wurtzite phase's thickness coupling kt², in %": {"r²SCAN+rVV10": 0.0, "r²SCAN": 0.0, "PBEsol": 0.0, "LDA": 0.0, "methods_agree_on_the_sign": "too close to tell"}, "the wurtzite phase's C33, in GPa": {"r²SCAN+rVV10": 0, "r²SCAN": 0, "PBEsol": 0, "LDA": -1, "methods_agree_on_the_sign": "too close to tell"}}, "r²SCAN+rVV10_structure_of_the_wurtzite_phase": {"cell_A": [[9.637, 0.0, 0.0], [0.0, 11.128, 0.0], [0.0, 0.0, 9.985]], "fractional_positions": {"Al": "0.9988 0.0043 0.0015; 0.1608 0.2533 0.0038; 0.9978 0.1637 0.2522; 0.1603 0.4156 0.2474; 0.9930 0.0017 0.5047; 0.1538 0.2532 0.5008; 0.9951 0.1708 0.7536; 0.1586 0.4148 0.7541; 0.9993 0.5024 0.0001; 0.1533 0.9170 0.2595; 0.9953 0.4953 0.5006; 0.1580 0.7518 0.5046; 0.9900 0.6641 0.7493; 0.1587 0.9186 0.7482; 0.3301 0.1714 0.2616; 0.5091 0.2476 0.4984; 0.3362 0.5011 0.0132; 0.5025 0.7488 0.9958; 0.5086 0.9192 0.2581; 0.5116 0.7502 0.5063; 0.5061 0.9128 0.7468; 0.8339 0.2477 0.0000; 0.6688 0.1568 0.2574; 0.6757 0.9978 0.5053; 0.8331 0.2512 0.5034; 0.6724 0.1655 0.7506; 0.8391 0.7471 0.0021; 0.8407 0.9163 0.2561; 0.6789 0.5006 0.5094; 0.8335 0.7506 0.5015; 0.6802 0.6699 0.7521; 0.8400 0.9151 0.7510", "Sc": "0.1571 0.7510 0.9919; 0.3337 0.0038 0.0092; 0.5029 0.2618 0.0129; 0.3328 0.9939 0.4828; 0.3262 0.1628 0.7380; 0.5042 0.4149 0.7225; 0.3320 0.6730 0.2455; 0.3363 0.4913 0.4728; 0.3323 0.6664 0.7372; 0.6729 0.9983 0.9967; 0.8274 0.4120 0.2454; 0.6672 0.6644 0.2436", "Si": "0.0001 0.6680 0.2539; 0.8375 0.4193 0.7532; 0.6638 0.5061 0.9948", "N": "0.9992 0.0019 0.1931; 0.1597 0.2489 0.1952; 0.9939 0.1642 0.4441; 0.1435 0.4096 0.4347; 0.9962 0.0074 0.6944; 0.1447 0.2574 0.6895; 0.9971 0.1700 0.9435; 0.1623 0.4188 0.9472; 0.0042 0.5183 0.1907; 0.1419 0.7542 0.2035; 0.9971 0.6618 0.4355; 0.1432 0.9105 0.4466; 0.9901 0.4956 0.6967; 0.1441 0.7540 0.6964; 0.9841 0.6562 0.9348; 0.1564 0.9274 0.9374; 0.3267 0.9951 0.2283; 0.5015 0.2151 0.2051; 0.3280 0.1827 0.4549; 0.5218 0.4127 0.4966; 0.3328 0.9791 0.6939; 0.5119 0.2334 0.6908; 0.3220 0.1782 0.9453; 0.5100 0.4419 0.9404; 0.3167 0.4989 0.2014; 0.5043 0.7664 0.1823; 0.3343 0.6841 0.4620; 0.5219 0.9098 0.4464; 0.3119 0.4917 0.6862; 0.5221 0.7496 0.6944; 0.3402 0.6633 0.9537; 0.5009 0.9065 0.9344; 0.6761 0.9925 0.2049; 0.8326 0.2345 0.1879; 0.6750 0.1619 0.4497; 0.8334 0.4148 0.4516; 0.6755 0.9989 0.6992; 0.8333 0.2644 0.6985; 0.6777 0.1740 0.9358; 0.8277 0.4204 0.9362; 0.6746 0.5018 0.1626; 0.8559 0.7511 0.1950; 0.6724 0.6625 0.4525; 0.8363 0.9136 0.4467; 0.7004 0.5072 0.7009; 0.8372 0.7528 0.6907; 0.6732 0.6629 0.9463; 0.8499 0.9062 0.9407"}}, "run_times": ["one phase's search with PET-MAD, and its r²SCAN+rVV10 relaxations in our DFT code, 2 runs (95 atoms): 399 to 971 s each on 4 vCPUs (AMD EPYC).", "one phase's r²SCAN+rVV10 relaxations in our DFT code as a clamped film, with starts and steps from PET-MAD (95 atoms): 326 s on 8 vCPUs (Intel Xeon).", "r²SCAN+rVV10 relaxations and responses to fields and strains, for 1 phase, in our DFT code (95 atoms): 2,063 s on 16 vCPUs (Intel Xeon).", "the phases relaxed again in r²SCAN, in our DFT code, with steps from PET-MAD (95 atoms): 51 s on 8 vCPUs (AMD EPYC).", "r²SCAN relaxations and responses to fields and strains, for 1 phase, in our DFT code (95 atoms): 496 s on 16 vCPUs (AMD EPYC).", "the phases relaxed again in PBEsol, in our DFT code, with steps from PET-MAD (95 atoms): 116 s on 8 vCPUs (Intel Xeon).", "PBEsol relaxations and responses to fields and strains, for 1 phase, in our DFT code (95 atoms): 971 s on 16 vCPUs (Intel Xeon).", "the phases relaxed again in LDA, in our DFT code, with steps from PET-MAD (95 atoms): 57 s on 8 vCPUs (Intel Xeon).", "LDA relaxations and responses to fields and strains, for 1 phase, in our DFT code (95 atoms): 824 s on 16 vCPUs (Intel Xeon).", "HSE06 single points in our DFT code, with a search for lower electronic states (95 atoms): 11 s on one H100."]}